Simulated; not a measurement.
{"material": "amorphous SiO₂/largely crystalline HfO₂ with an oxide layer of 75% Tl and 25% Sc", "family": "dipole layers between amorphous silica and largely crystalline hafnia", "design": {"dopant": "Sc", "codopant": "Tl", "share": 75}, "added_cations_1e14_per_cm2": {"Sc": 1.81, "Tl": 5.44}, "method": "Learned potentials made this structure. NEP89 quenched the two films, and PET-MAD relaxed them, and then, with every mass set to 25 u, melted the middle of the stack at 5000 K, held it at 3200 K for 4.5 ps, cooled it to 1400 K in 9 ps and then to 100 K, and relaxed it. r²SCAN at 500 eV (PAW, Γ point, dipole correction) then relaxed it for up to 12 steps, towards 0.12 eV/Å. Atoms tagged 0 stayed where the potentials put them, and those tagged 2 moved as one body. The undoped stacks' and crystalline oxides' values were calculated beforehand in the DFT code, with the same PAW files. A threshold shift is the vacuum step of a blank, which is the same stack with a layer of HfO₂, less this stack's.", "check_against_measurements": "This method missed its check: for six elements, differences between mean shifts were 0.32 V off, where 0.25 was allowed and predicting no change gives 0.44. That supports a large change's direction, and not its size. The other quantities are unchecked. Measured with Sc alone, in other stacks: −0.05 V for a whole film of its oxide, with fixed charge taken out (Adachi et al., ECS Transactions 11(4), 157, 2007). No measured shift was compared for Tl.", "limits": "There is no silicon channel, gate metal or fixed charge, and the layer was put at the interface by hand. The potentials have no explicit long-range electrostatics. PET-MAD's energies favour large dipoles more than r²SCAN's do, so it probably exaggerates differences between layers. The slab's free faces can set its gap. The melt's height is fixed by an assumed volume for each oxide, which the added thickness mostly repeats.", "note": "This is one small glass. Its step scatters from glass to glass by 0.6 to 1.2 V, depending on the layer, so only the mean of many is a prediction. A state's shares are as the DFT code divides it among the atoms, and another division would give other shares.", "zero_of_the_shifts": "The blank only adds HfO₂ to HfO₂, which should shift nothing, yet its vacuum step lies 0.26 ± 0.05 V from that of the stack with no layer, for an unknown cause. So the zero of these shifts is unsure by about that much, and those from the blank were mostly more negative than the measured ones.", "threshold_shift_of_all_cells_V": {"mean": -1.043, "standard_error": 0.072, "cells": 125, "mean_from_the_stack_with_no_layer": -0.776}, "r2SCAN": {"vacuum_step_hafnia_less_silica_eV": -1.604, "slab_gap_eV": 1.386, "highest_filled_state_shares": {"O": 0.95, "Si": 0.05, "Hf": 0.0, "Sc": 0.0, "Tl": 0.0}, "lowest_empty_state_shares": {"O": 0.32, "Si": 0.01, "Hf": 0.11, "Sc": 0.01, "Tl": 0.56}, "threshold_shift_V": -0.098, "largest_force_left_eV_per_angstrom": 0.11, "dopants": {"Sc": {"effective_coordination_number": 4.98, "oxygen_bond_angstrom": 2.064, "share_of_its_oxygens_on_Si": 0.2, "share_of_its_oxygens_on_Hf": 0.8}, "Tl": {"effective_coordination_number": 3.91, "oxygen_bond_angstrom": 2.663, "share_of_its_oxygens_on_Si": 0.57, "share_of_its_oxygens_on_Hf": 0.52}}, "Si_O_Si_bridges": 45, "oxygens_on_one_Si": 6, "O_O_bonds": 0}, "structure_from_the_learned_potentials": {"cell_angstrom": [10.5, 10.5, 29.0], "elements": "O O O O O Si Si Si Si O Si Si O O O O O O O O Si Si O O Si Si O O O O Si O O Si Si O O Si O O Si Si Si Si O Si O O O O O O Si Si O O O Si O O O O O Si O O O O O Si O O Hf O Hf Hf Hf Hf O O O O O O O O O O O Hf O O O O O O O O O O O O O O Hf Hf Hf O O O O O Hf Hf Hf O O O O O Hf Hf Hf Hf Hf Hf O Hf O Hf Hf O O O O O Hf Hf O O Hf O O O O Sc Tl Tl Sc O Tl O Tl Tl Tl O O O", "tags": "01101001111001001110010101100011110000111111101110000111000000000011100122111121112121122122212112121221121221212121121212212222112211112122211211111111111111", "positions_angstrom": [[1.5, 6.109, 8.612], [8.515, 5.734, 15.047], [9.563, 9.576, 11.858], [9.453, 1.032, 5.285], [5.983, 8.116, 11.555], [4.208, 8.184, 6.29], [9.647, 2.476, 6.08], [6.353, 6.567, 11.54], [0.48, 8.742, 11.559], [4.241, 9.908, 11.045], [7.949, 4.909, 9.475], [3.072, 6.487, 8.479], [7.533, 4.379, 7.982], [7.46, 6.359, 12.707], [8.498, 3.562, 5.667], [2.8, 2.696, 7.604], [1.695, 9.84, 11.539], [2.804, 6.355, 14.306], [2.205, 5.729, 11.847], [9.347, 2.106, 7.643], [7.524, 4.675, 6.395], [7.571, 5.212, 13.88], [7.769, 8.031, 7.724], [2.188, 1.274, 9.947], [6.704, 9.218, 7.754], [0.051, 6.757, 8.968], [4.997, 5.816, 12.052], [3.265, 4.152, 5.52], [8.193, 6.123, 6.011], [9.105, 8.671, 5.484], [2.928, 0.356, 11.111], [8.07, 3.836, 13.143], [9.235, 0.587, 9.787], [7.506, 2.917, 11.927], [9.963, 10.041, 5.797], [0.976, 9.902, 5.277], [5.645, 8.907, 6.569], [2.952, 1.328, 8.469], [6.996, 10.342, 11.042], [3.384, 1.494, 12.21], [3.658, 5.452, 11.206], [1.557, 6.264, 13.253], [8.556, 0.204, 11.206], [4.27, 2.88, 12.286], [9.457, 5.606, 9.455], [2.338, 2.895, 6.048], [8.463, 1.586, 12.074], [3.719, 6.468, 9.957], [5.903, 2.651, 12.066], [3.351, 7.867, 7.644], [0.69, 3.065, 5.916], [9.98, 10.101, 7.419], [4.397, 5.188, 6.158], [5.717, 9.423, 10.619], [5.887, 8.95, 9.117], [3.742, 3.832, 11.022], [5.934, 4.643, 5.955], [2.359, 10.478, 5.892], [3.961, 5.355, 7.727], [3.424, 9.337, 5.47], [2.252, 0.192, 7.524], [2.692, 1.472, 5.298], [4.458, 0.77, 8.733], [8.807, 7.499, 6.617], [10.143, 7.243, 7.48], [4.354, 6.725, 5.543], [0.247, 7.882, 10.161], [6.904, 5.99, 10.122], [7.925, 3.63, 10.502], [9.003, 0.622, 8.2], [7.481, 0.161, 7.771], [0.826, 7.72, 12.805], [3.961, 5.021, 23.294], [5.111, 3.27, 23.719], [8.159, 8.505, 19.563], [5.53, 3.185, 18.195], [0.283, 6.811, 18.316], [0.253, 10.275, 18.577], [10.361, 3.279, 23.723], [1.583, 10.297, 20.092], [4.319, 8.744, 17.979], [1.542, 3.231, 20.036], [2.669, 3.277, 23.67], [6.129, 4.926, 14.472], [5.432, 5.021, 21.905], [9.599, 8.63, 18.008], [1.558, 5.005, 18.085], [5.43, 8.522, 21.902], [10.358, 10.278, 23.718], [5.51, 10.294, 18.501], [7.916, 10.277, 23.668], [7.958, 8.526, 21.711], [5.432, 1.524, 21.9], [6.826, 1.531, 17.992], [2.666, 10.274, 23.665], [9.29, 6.771, 19.727], [9.528, 5.073, 17.877], [2.71, 1.529, 21.71], [1.559, 1.459, 18.104], [2.708, 8.528, 21.706], [9.266, 3.307, 19.683], [5.108, 10.273, 23.715], [5.106, 6.771, 23.717], [0.448, 6.89, 16.268], [4.317, 5.075, 15.113], [1.296, 10.279, 22.192], [2.945, 1.528, 19.577], [7.959, 5.025, 21.713], [10.357, 6.775, 23.719], [4.314, 1.387, 17.996], [7.914, 6.78, 23.668], [6.848, 8.669, 17.984], [6.55, 3.273, 22.193], [8.166, 1.557, 19.584], [1.3, 3.28, 22.194], [4.085, 10.281, 19.957], [6.8, 6.835, 19.988], [7.961, 1.528, 21.712], [6.804, 10.304, 20.056], [7.918, 3.277, 23.67], [2.797, 5.027, 19.64], [3.959, 8.522, 23.291], [9.209, 8.526, 23.296], [8.068, 5.061, 19.487], [6.546, 6.773, 22.194], [9.212, 5.025, 23.297], [2.665, 6.778, 23.661], [3.964, 1.523, 23.294], [1.557, 6.795, 20.045], [0.252, 3.261, 18.268], [6.547, 10.274, 22.193], [0.181, 8.528, 21.906], [4.339, 3.849, 16.652], [6.77, 3.225, 20.011], [9.311, 10.279, 19.953], [4.017, 6.603, 19.343], [9.213, 1.528, 23.297], [3.011, 8.493, 19.566], [0.182, 1.532, 21.906], [2.71, 5.023, 21.708], [1.295, 6.777, 22.19], [1.593, 8.608, 18.149], [4.885, 6.711, 16.191], [0.18, 5.027, 21.904], [0.19, 3.216, 16.22], [5.597, 6.963, 18.104], [0.667, 3.346, 10.968], [2.666, 8.466, 15.792], [10.294, 5.107, 15.651], [6.565, 4.99, 18.08], [5.995, 8.292, 14.81], [9.561, 1.398, 18.006], [9.296, 8.313, 15.36], [8.728, 1.732, 15.665], [2.596, 1.923, 15.678], [0.478, 5.219, 13.767], [3.882, 3.59, 13.673], [4.052, 3.41, 19.543]]}, "structure_after_r2SCAN": {"cell_angstrom": [10.5, 10.5, 29.0], "elements": "O O O O O Si Si Si Si O Si Si O O O O O O O O Si Si O O Si Si O O O O Si O O Si Si O O Si O O Si Si Si Si O Si O O O O O O Si Si O O O Si O O O O O Si O O O O O Si O O Hf O Hf Hf Hf Hf O O O O O O O O O O O Hf O O O O O O O O O O O O O O Hf Hf Hf O O O O O Hf Hf Hf O O O O O Hf Hf Hf Hf Hf Hf O Hf O Hf Hf O O O O O Hf Hf O O Hf O O O O Sc Tl Tl Sc O Tl O Tl Tl Tl O O O", "tags": "01101001111001001110010101100011110000111111101110000111000000000011100122111121112121122122212112121221121221212121121212212222112211112122211211111111111111", "positions_angstrom": [[1.5, 6.109, 8.612], [8.492, 5.767, 14.964], [9.562, 9.572, 11.839], [9.453, 1.032, 5.285], [6.017, 8.104, 11.549], [4.208, 8.184, 6.29], [9.647, 2.476, 6.08], [6.319, 6.544, 11.532], [0.48, 8.77, 11.481], [4.23, 9.825, 11.059], [7.949, 4.905, 9.47], [3.072, 6.487, 8.479], [7.533, 4.379, 7.982], [7.412, 6.287, 12.683], [8.498, 3.562, 5.667], [2.8, 2.696, 7.604], [1.701, 9.85, 11.483], [2.702, 6.426, 14.185], [2.172, 5.641, 11.74], [9.347, 2.106, 7.643], [7.524, 4.675, 6.395], [7.54, 5.155, 13.855], [7.769, 8.031, 7.724], [2.156, 1.281, 9.92], [6.704, 9.218, 7.754], [0.048, 6.753, 8.956], [4.932, 5.848, 12.086], [3.265, 4.152, 5.52], [8.193, 6.123, 6.011], [9.105, 8.671, 5.484], [2.961, 0.346, 11.024], [8.121, 3.806, 13.117], [9.232, 0.575, 9.782], [7.543, 2.907, 11.894], [9.963, 10.041, 5.797], [0.976, 9.902, 5.277], [5.645, 8.907, 6.569], [2.952, 1.328, 8.469], [6.987, 10.338, 11.037], [3.454, 1.489, 12.112], [3.661, 5.432, 11.149], [1.508, 6.256, 13.102], [8.547, 0.189, 11.19], [4.304, 2.888, 12.17], [9.445, 5.622, 9.463], [2.338, 2.895, 6.048], [8.472, 1.565, 12.066], [3.741, 6.497, 9.946], [5.942, 2.655, 12.03], [3.351, 7.867, 7.644], [0.69, 3.065, 5.916], [9.98, 10.101, 7.419], [4.397, 5.188, 6.158], [5.718, 9.403, 10.61], [5.898, 8.928, 9.115], [3.839, 3.835, 10.881], [5.934, 4.643, 5.955], [2.359, 10.478, 5.892], [3.961, 5.355, 7.727], [3.424, 9.337, 5.47], [2.252, 0.192, 7.524], [2.692, 1.472, 5.298], [4.458, 0.77, 8.733], [8.807, 7.499, 6.617], [10.143, 7.243, 7.48], [4.354, 6.725, 5.543], [0.232, 7.92, 10.096], [6.851, 5.935, 10.119], [7.978, 3.615, 10.482], [9.003, 0.622, 8.2], [7.481, 0.161, 7.771], [0.799, 7.704, 12.688], [3.482, 5.218, 23.052], [4.632, 3.467, 23.477], [7.695, 8.709, 19.334], [5.108, 3.373, 17.997], [-0.181, 7.029, 18.11], [-0.203, 10.466, 18.361], [9.882, 3.477, 23.481], [1.118, 10.504, 19.866], [3.878, 8.909, 17.707], [1.068, 3.438, 19.791], [2.19, 3.475, 23.428], [6.151, 4.735, 14.489], [4.952, 5.219, 21.663], [9.156, 8.805, 17.791], [1.148, 5.162, 17.757], [4.951, 8.72, 21.661], [9.878, 10.476, 23.476], [5.054, 10.483, 18.249], [7.436, 10.474, 23.427], [7.478, 8.724, 21.469], [4.953, 1.722, 21.658], [6.369, 1.713, 17.764], [2.187, 10.472, 23.424], [8.827, 6.99, 19.533], [9.148, 5.269, 17.743], [2.231, 1.727, 21.469], [1.117, 1.63, 17.876], [2.229, 8.726, 21.464], [8.784, 3.489, 19.491], [4.629, 10.471, 23.474], [4.627, 6.969, 23.476], [0.152, 7.139, 16.066], [4.29, 5.204, 14.878], [0.817, 10.477, 21.951], [2.487, 1.715, 19.337], [7.48, 5.223, 21.472], [9.878, 6.973, 23.477], [3.857, 1.59, 17.753], [7.435, 6.977, 23.427], [6.412, 8.887, 17.742], [6.07, 3.471, 21.952], [7.695, 1.737, 19.36], [0.82, 3.477, 21.953], [3.625, 10.46, 19.693], [6.331, 7.049, 19.744], [7.482, 1.726, 21.47], [6.329, 10.497, 19.821], [7.439, 3.474, 23.428], [2.332, 5.215, 19.368], [3.48, 8.72, 23.05], [8.73, 8.724, 23.055], [7.643, 5.262, 19.278], [6.066, 6.971, 21.952], [8.733, 5.223, 23.056], [2.186, 6.976, 23.42], [3.485, 1.72, 23.052], [1.092, 6.964, 19.789], [-0.221, 3.425, 18.083], [6.068, 10.472, 21.951], [-0.299, 8.726, 21.665], [3.966, 4.09, 16.44], [6.29, 3.399, 19.79], [8.849, 10.463, 19.734], [3.55, 6.773, 19.05], [8.734, 1.726, 23.056], [2.574, 8.67, 19.315], [-0.297, 1.73, 21.665], [2.231, 5.221, 21.467], [0.815, 6.975, 21.948], [1.156, 8.826, 17.935], [4.87, 6.886, 15.863], [-0.299, 5.225, 21.663], [-0.222, 3.319, 16.041], [5.196, 7.152, 17.856], [0.631, 3.321, 11.152], [2.095, 8.638, 15.525], [10.308, 5.226, 15.515], [6.158, 5.168, 17.884], [5.385, 8.872, 14.768], [9.111, 1.6, 17.825], [8.776, 8.251, 15.058], [8.412, 1.859, 15.376], [2.326, 2.12, 15.5], [0.437, 5.2, 13.62], [3.847, 3.649, 13.507], [3.58, 3.603, 19.296]]}, "run_times": ["melt and quench of 2 cells with the learned potential PET-MAD, 64 runs (158 atoms): 2,250 to 5,019 s each on 4 vCPUs (AMD EPYC, Intel Xeon).", "r²SCAN relaxation, 125 runs (158 atoms): 89 to 966 s each on 16 vCPUs (AMD EPYC, Intel Xeon).", "HSE06 single point, 4 runs (158 atoms): 521 to 695 s each on 16 vCPUs (AMD EPYC, Intel Xeon)."]}